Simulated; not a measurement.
{"formula": "Li2SO4", "space_group": "P2_1/c", "property": "effective masses", "method": {"name": "r²SCAN without spin–orbit coupling or phonons, as the bare bands' conductivity masses, averaged over each edge's carriers at 300 K", "program": "The DFT code and BoltzTraP2 26.3.1", "known_error": "We have no test on bands as narrow as its holes', whose masses depend strongly on the functional, and whose real carriers often hop as small polarons, while in our tests the electrons' masses of 12 semiconductors were 8% off HSE06's."}, "notes": ["A carrier's mass is the harmonic mean over directions.", "The distance to the next band is the least at one k-point, among the states within 0.1 eV of the edge.", "Coordinates of k are in the reciprocal axes of the conventional cell.", "The remaining notes are on the crystal's structure and ground state.", "The gap in r²SCAN is typically 20 to 30% too narrow, by our tests."], "caution": "Some of these results are doubtful; see the notes after them.", "structure": {"cell": {"a": 8.441, "b": 4.949, "c": 8.208, "beta": 107.82}, "sites": [["Li", "4e", 0.1199, 0.0708, 0.2998], ["Li", "4e", 0.3713, 0.0762, 0.0621], ["S", "4e", 0.248, 0.5649, 0.1866], ["O", "4e", 0.1003, 0.0521, 0.7224], ["O", "4e", 0.2247, 0.6409, 0.6577], ["O", "4e", 0.2718, 0.0646, 0.5335], ["O", "4e", 0.3948, 0.5089, 0.3361]], "relaxed_in": "r²SCAN", "starting_structure": "a measured one from the Crystallography Open Database"}, "values": {"electron_mass_mₑ": 0.64, "electron_masses_by_direction_mₑ": {"at 9° from a": 0.63, "along b": 0.64, "at 9° from the normal to the ab plane": 0.66}, "electron_density_of_states_mass_mₑ": 0.64, "effective_density_of_conduction_states_at_300_K_per_cm3": 1.3e+19, "conduction_bottom_at": "Γ", "distance_to_the_next_conduction_band_eV": 1.71, "hole_mass_mₑ": 16, "hole_masses_by_direction_mₑ": {"at 8° from c": 9.6, "at 8° from the normal to the bc plane": 19, "along b": 31}, "hole_density_of_states_mass_mₑ": 21, "effective_density_of_valence_states_at_300_K_per_cm3": 2.5e+21, "valence_top_at": "zone-boundary point k = (0.5, 0, 0)", "distance_to_the_next_valence_band_eV": 0.0}, "ground_state": {"method": "r²SCAN", "program": "dft", "energy_above_hull_meV_per_atom": 0, "magnetic_order": "none"}, "notes_on_the_results": {"notes": ["HSE06 puts the valence top at zone-boundary point k = (0.5, 0.5, 0), so the holes' masses may differ from these.", "The remaining notes are on the crystal's structure and ground state.", "Only estimates put some other structures of this formula higher, so one may still be lower. They rest partly on a stored DFT result in the DFT code's r²SCAN+rVV10, shifted by a fit to the scale of the DFT code's r²SCAN, and partly on a structure that a learned potential relaxed, and DFT didn't."]}, "run_times": {"this_property": ["r²SCAN single point with band energies, 5 runs (28 atoms, 32 k-points): from 11 s (bands at 52 k-points) to 35 s (bands at 320 k-points) on 16 vCPUs (AMD EPYC), summing to 1.8 min.", "r²SCAN single point with band energies (28 atoms, 32 k-points, bands at 1 k-point): 14 s on 4 vCPUs (AMD EPYC).", "BoltzTraP2, band interpolation and Boltzmann transport (28 atoms, 11 bands, 539 irreducible k-points): 9 s on 4 vCPUs (Intel Xeon).", "Together these used 30 vCPU-minutes."]}}